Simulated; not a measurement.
{"formula": "CsIn2TiBr6", "space_group": "Cm", "property": "band gap", "method": {"name": "HSE06, without phonons or spin–orbit coupling", "program": "dft", "known_error": "In our tests on 44 magnetic insulators of 3d metals, HSE06 missed the measured gap, mostly an edge of absorption, by 0.7 eV on average, and was usually too wide."}, "notes": ["Whether the gap is direct is judged in the zone of the magnetic cell, which is twice as large as the crystal's primitive cell and folds its bands.", "HSE06 can hold up moments and open a false gap in a compound that is really a metal, as many with one d electron or a mixed valence are.", "HSE06 with spin–orbit coupling isn't set up here for magnets.", "Spin–orbit coupling, which is left out, may change this gap.", "The remaining notes are on the crystal's structure and ground state.", "r²SCAN+U+rVV10 can choose the wrong magnetic order, or give one to a crystal that really has none.", "A U can give moments to a compound with one d electron that really has none, as it does the metal SrVO₃, and VO₂, whose ions really pair.", "With a U, an order of the d orbitals can distort a crystal far more than it really does."], "caution": "The crystal's structure or ground state is in some doubt; see the notes after the results.", "values": {"band_gap_eV": 1.15, "gap_type": "indirect", "least_direct_gap_eV": 1.19, "band_gap_with_spin_orbit_eV": null, "sizes_of_the_largest_moments_within_atomic_spheres_μB": {"Ti": 0.85}}, "structure": {"cell": {"a": 12.031, "b": 9.277, "c": 7.615, "beta": 128.98}, "sites": [["Cs", "2a", 0, 0, 0], ["In", "4b", 0.0286, 0.3284, 0.5089], ["Ti", "2a", 0.3027, 0, 0.8069], ["Br", "2a", 0.014, 0, 0.5064], ["Br", "2a", 0.5634, 0, 0.0951], ["Br", "4b", 0.2706, 0.2078, 0.0108], ["Br", "4b", 0.2931, 0.2016, 0.5548]], "relaxed_in": "r²SCAN+U+rVV10 (U = 1.4 eV on Ti)", "starting_structure": "a calculated one from the Alexandria database"}, "ground_state": {"method": "r²SCAN+U+rVV10", "program": "dft", "energy_above_hull_meV_per_atom": 21, "band_gap_eV": 0.64, "magnetic_order": "antiferromagnetic"}, "notes_on_the_results": {"notes": ["The remaining notes are on the crystal's structure and ground state.", "The crystal's relaxation began in space group R3 with 10 atoms in the primitive cell, and didn't keep that symmetry.", "The spins lie 7.6 Å or more apart and hardly couple, so they would be paramagnetic at all but the lowest temperatures."]}, "run_times": {"this_property": ["HSE06 single point with band energies (20 atoms, 12 k-points, bands at 7 k-points, spin-polarised): 95 s on 32 vCPUs (Intel Xeon)."]}}